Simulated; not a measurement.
{"formula": "SrMgN", "space_group": "Cmcm", "property": "one free layer's structure and bands, and the energy to peel it off the crystal", "method": {"name": "r²SCAN+rVV10", "program": "dft", "known_error": "In our tests its exfoliation energies lay within the wide scatter of measurements for three crystals and 35% under the one measurement for a fourth, and of gapless layers only graphene has been compared, whose work function it put 0.3 eV too low."}, "notes": ["The layer's values leave out spin–orbit coupling.", "The layer was relaxed with about 14 Å of vacuum between its images, keeping its symmetry, and wasn't tested for distortions or unstable vibrations. Its cell is converged to about 0.3% by its stress, with any steps made between relaxations in fixed cells.", "The space group and the ground state are the bulk crystal's, as are the sizes of the errors in the later notes, though their warnings about the method hold for the layer too."], "caution": "Some of these results are doubtful; see the notes after them.", "structure": {"free_layer": {"layer_group_in_its_standard_setting": "pmmn", "cell": {"a": 3.527, "b": 4.102, "gamma": 90.0}, "columns": ["element", "x", "y", "height_Å"], "atoms": [["Sr", 0.75, 0.75, -2.729], ["Sr", 0.25, 0.25, 2.729], ["Mg", 0.25, 0.25, -0.36], ["Mg", 0.75, 0.75, 0.36], ["N", 0.25, 0.75, -0.959], ["N", 0.75, 0.25, 0.959]], "relaxed_in": "r²SCAN+rVV10"}, "bulk_crystal": {"cell": {"a": 3.532, "b": 18.542, "c": 4.091}, "sites": [["Sr", "4c", 0, 0.1011, 0.25], ["Mg", "4c", 0, 0.2682, 0.25], ["N", "4c", 0, 0.6982, 0.25]], "relaxed_in": "r²SCAN+rVV10", "starting_structure": "a calculated one from the Alexandria database"}}, "values": {"exfoliation_energy_meV_per_Å2": 51.6, "exfoliation_energy_meV_per_atom": 124, "exfoliation_energy_from_a_better_stacking_meV_per_Å2": 54.8, "layer_band_gap_eV": 0.0, "layer_states_at_fermi_level_per_eV_per_atom": 0.28, "layer_work_function_eV": 3.02, "layer_magnetic_order": "none", "layer_thickness_between_outermost_nuclei_Å": 5.46, "layer_strain_when_freed_percent": {"least": -0.1, "greatest": 0.3}, "layer_spacing_in_the_crystal_Å": 9.27, "shortest_contact_between_layers_Å": 4.27}, "ground_state": {"method": "r²SCAN+rVV10", "program": "dft", "energy_above_hull_meV_per_atom": 22, "magnetic_order": "none"}, "notes_on_the_results": {"notes": ["Those differ slightly, which adds to the error of any difference between the runs, and can by itself fail a check.", "By an estimate from runs of rigid layers, the crystal would gain 3.3 meV/Å² by sliding its layers to another stacking.", "The shortest contact between the crystal's layers is Sr–Sr, which may be partly a chemical bond, unlike those in the van der Waals crystals of our tests."]}, "run_times": {"this_property": ["r²SCAN+rVV10 single point, 12 runs (6 atoms, 1,568 k-points): 13 to 26 s each on 16 vCPUs (AMD EPYC), summing to 3.8 min.", "r²SCAN+rVV10 single point, 2 runs (6 atoms, 224 k-points, cell with vacuum): 15 to 22 s each on 4 vCPUs (AMD EPYC).", "r²SCAN+rVV10 relaxation in a fixed cell, 4 runs (6 atoms, 224 k-points, cell with vacuum): from 24 s (3 steps) to 36 s (4 steps) on 16 vCPUs (AMD EPYC), summing to 1.9 min.", "r²SCAN+rVV10 single point with band energies (6 atoms, 224 k-points, bands at 174 k-points, cell with vacuum): 14 s on 16 vCPUs (AMD EPYC).", "Together these used 97 vCPU-minutes."]}}